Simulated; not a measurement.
{"molecule": "FeF(CO)2", "what": "How dicarbonylfluoroiron ionises, takes up an electron and breaks into ions, in the gas", "formula": "C2FFeO2", "ligands": {"CO": "carbonyl"}, "about": "Each species is calculated as one molecule in vacuum, in its lowest form found. Molecules are chosen to fill series, and some have never been made.", "series": ["The ions of MF(CO)2, in the gas", "The ions of Fe(CO)2X, in the gas", "The ions of FeFₙ(CO)2, in the gas", "The ions of FeF(CO)ₙ, in the gas", "Ions by the loss of F from MF(CO)2, in the gas", "Ions by the loss of X from Fe(CO)2X, in the gas", "Ions by the loss of F from FeF(CO)ₙ, in the gas", "Ions by the loss of CO from MF(CO)2, in the gas", "Ions by the loss of CO from Fe(CO)2X, in the gas", "Ions by the loss of CO from FeFₙ(CO)2, in the gas", "Ions by the loss of CO from FeF(CO)ₙ, in the gas"], "method": {"program": "PySCF 2.15.1, with density fitting. Our own code converges most of its orbitals, by direct minimisation, moves the atoms, and does some of its sums in a faster order.", "structures": "Relaxed in ωB97X-D3(BJ) and def2-TZVP (def2-SVP on C and H past 12 atoms), with core potentials beyond Kr, and with diffuse s and p functions for an anion. Differences of its forces gave the harmonic vibrations. Hirshfeld's charges and spins rest on spherical, spin-restricted Hartree–Fock atoms in their ground configurations, with fractional fillings.", "search": "A neutral's shapes, conformers and spins were searched with the learned potential OrbMol-v2, and then with DFT. Each ion was relaxed in its likely spins, first in def2-SVP, from the neutral's structure, from forms that the potential proposed and, with up to 8 atoms, from stretched and bent ones. It's the lowest form that any start reached, even if its bonds changed. Other isomers weren't searched for, and may lie lower.", "energies": "Differences of single points on those structures, with all electrons and scalar relativity (X2C), in x2c-TZVPPall with diffuse s, p and d functions (on H, x2c-TZVPall with a diffuse s). Each electronic state is the lowest found in ωB97X-D3(BJ), and the other methods start from it. Open shells are unrestricted, and so is a singlet where that was found to lower it. The main method is ωB97M-V, whose VV10 term is added after convergence, and B2GP-PLYP is a double hybrid. Each species has the spin that is lowest in ωB97M-V, unless all three other functionals put another lower. PBE0, and r²SCAN more so, tend to spread a hole or an extra electron too widely, which makes such ions too stable. An anion counts only if it holds its electron, in ωB97M-V and at its own structure, since the energy of one that doesn't depends on the basis.", "CCSD(T)": "On BHandHLYP's determinant of the same state, in x2c-QZVPPall with diffuse s to f functions (on H, x2c-TZVPPall with diffuse s and p). The empty orbitals are cut to the natural ones with fillings over about 10⁻⁴, and MP2 adds the rest. The valence is correlated, with the outer core of groups 1 to 12 and the filled d shell of groups 13 and 14. It isn't extrapolated to a complete basis.", "shared_terms": "Every method's value includes the same spin–orbit shift, from two-component X2C with Boettger's screening, in a split-valence basis, with 30% exact and 70% non-collinear Slater exchange, whose spin part is scaled where a transition metal's spin would otherwise change. In tests that scaling itself lowered a state by up to 0.14 eV (2% of an ionisation energy), and which states had it isn't recorded. The shift can also miss much of a degenerate level's lowering, which matters most in small radicals of heavy metals. Adiabatic values and thresholds are for 0 K, with the same unscaled zero-point energies. Vertical ones have none. An affinity is positive where the anion lies below the neutral.", "neutrals_whose_search_was_refined_in_PBE0-D3(BJ)_in_dft": ["Fe(CO)2", "CO"]}, "checks_against_measurements": ["On 24 measured vertical ionisation energies of transition metals' compounds (d⁰ and d¹⁰ halides and oxides, metallocenes and two carbonyls), ωB97M-V is off by a mean of 0.22 eV (2.3%), which passes the limit of 5% that was set beforehand, as do its trends. It had no case like this one, so this counts as unchecked.", "On 23 measured adiabatic ionisation energies of transition metals' compounds (small oxides, carbonyls, Cp compounds and three monofluorides), ωB97M-V is off by a mean of 0.22 eV (2.9%), which passes the limit of 5% that was set beforehand, as do its trends. It had no case like this one, so this counts as unchecked.", "On 36 measured adiabatic electron affinities of transition metals' compounds (mostly oxides and carbonyls, with only two halides), ωB97M-V is off by a mean of 0.20 eV (9.8%), which passes the limit of 12% that was set beforehand, as do its trends. It had no case like this one, so this counts as unchecked.", "On 14 measured vertical detachment energies (two thirds of them of metal halides' closed-shell anions), ωB97M-V is off by a mean of 0.13 eV (2.7%), but that is too few to judge. It gave no value for 1 more. Its mean signed error is -2.0%, and its largest is 0.22 eV. Its differences between related molecules are 17% off, and 5 of the 5 that are clearly not zero have the right sign. The other methods' mean errors are PBE0-D3(BJ) 11.1% on 14, r²SCAN-D4 15.0% on 14, B2GP-PLYP-D3(BJ) 5.4% on 14, CCSD(T) 1.2% on 14.", "On 16 measured thresholds of dissociative ionisation (of halomethanes, three hydrides and three carbonyls), ωB97M-V is off by a mean of 0.25 eV (2.1%), which passes the limit of 3% that was set beforehand, as do its trends. It had no case like this one, so this counts as unchecked.", "Vertical affinities and the other thresholds have no check of their own."], "check_of_the_search": "120 of these molecules, of up to 25 atoms, were drawn at random and calculated again from other starts, with twice the search. Of 63 main-group ones, 59 kept their ionisation energies and adiabatic affinity within 0.05 eV (about 0.5% of an ionisation energy), and in 1 a value changed by over 0.2 eV or only one search found the ion. Of 57 with a transition metal, 54 kept their ionisation energies and adiabatic affinity within 0.05 eV (about 0.5% of an ionisation energy), and in none a value changed by over 0.2 eV or only one search found the ion.", "check_in_a_second_code": "Psi4 1.11 repeated ωB97M-V's single points for 56 small molecules drawn at random, from its own first guess and with no search for the electronic state. Of 99 adiabatic ionisation energies and affinities, 88 agree within 0.02 eV (about 0.2% of an ionisation energy, or 1% of an affinity), and 9 differ by over 0.1 eV. In 8 of those Psi4's total energies are the higher, as they would be if it stopped in a higher state. The median difference is 0.3 meV. ", "doubts": ["Some of these results are doubtful; see the notes after them."], "ionisation": {"vertical_ionisation_energy": {"eV": {"ωB97M-V": 8.08, "PBE0-D3(BJ)": 8.25, "r²SCAN-D4": 8.51, "B2GP-PLYP-D3(BJ)": 7.92, "CCSD(T)": 7.99}, "agreement": "They agree on its sign, and span 0.59 eV (7% of ωB97M-V's).", "of_which_eV": {"spin–orbit": 0.0}}, "adiabatic_ionisation_energy": {"eV": {"ωB97M-V": 7.47, "PBE0-D3(BJ)": 7.72, "r²SCAN-D4": 8.18, "B2GP-PLYP-D3(BJ)": 7.34, "CCSD(T)": 7.46}, "agreement": "They agree on its sign, and span 0.84 eV (11% of ωB97M-V's).", "of_which_eV": {"zero-point": 0.01, "spin–orbit": 0.0}}, "the_ion's_relaxation_from_the_neutral's_structure_in_ωB97M-V_eV": -0.62, "the_orbital_that_is_emptied_in_ωB97M-V": {"percent_on": {"Fe 3d": 54, "C 2p": 21, "O 2p": 13, "F 2p": 5, "beyond the free atoms' filled and partly filled shells": 4}, "rms_radius_Å": 1.6, "without_that_electron_it_is_a": "quintet"}}, "attachment": {"vertical_electron_affinity": {"eV": {"ωB97M-V": 1.27, "PBE0-D3(BJ)": 1.48, "r²SCAN-D4": 1.77, "B2GP-PLYP-D3(BJ)": 1.31, "CCSD(T)": 1.47}, "agreement": "They agree on its sign, and span 0.50 eV (39% of ωB97M-V's).", "of_which_eV": {"spin–orbit": 0.0}}, "adiabatic_electron_affinity": {"eV": {"ωB97M-V": 1.64, "PBE0-D3(BJ)": 1.87, "r²SCAN-D4": 2.32, "B2GP-PLYP-D3(BJ)": 1.76, "CCSD(T)": 2.03}, "agreement": "They agree on its sign, and span 0.68 eV (41% of ωB97M-V's).", "of_which_eV": {"zero-point": -0.01, "spin–orbit": 0.0}}, "anion's_vertical_detachment_energy": {"eV": {"ωB97M-V": 2.19, "PBE0-D3(BJ)": 2.35, "r²SCAN-D4": 2.65, "B2GP-PLYP-D3(BJ)": 2.22, "CCSD(T)": 2.41}, "agreement": "They agree on its sign, and span 0.46 eV (21% of ωB97M-V's).", "of_which_eV": {"spin–orbit": 0.0}}, "the_ion's_relaxation_from_the_neutral's_structure_in_ωB97M-V_eV": -0.38, "the_extra_electron's_orbital_in_the_relaxed_anion_in_ωB97M-V": {"percent_on": {"C 2p": 37, "Fe 3d": 37, "O 2p": 20, "beyond the free atoms' filled and partly filled shells": 5}, "rms_radius_Å": 1.7, "without_that_electron_it_is_a": "quartet"}}, "breaking": {"a_threshold_is": "The least energy that an electron has to bring, for two parts at rest in their lowest forms. An ion can appear later than that, since no barrier or rate of breaking is calculated, and attachment happens only at the molecule's resonances, which aren't calculated either. A negative threshold means that the step gives out energy. To break a bond into neutrals or an ion pair, an electron usually has to excite the molecule first, which can take several eV more than the energy given. Only the breaks that are listed were calculated, and another, such as one within a ligand or the loss of H2 or HX, may need less.", "breaks": [{"parts": [{"species": "Fe(CO)2", "name": "dicarbonyliron", "spins": {"Fe(CO)2": "triplet", "Fe(CO)2⁺": "quartet", "Fe(CO)2⁻": "doublet"}, "in_ωB97M-V_eV": {"adiabatic ionisation energy": 6.28, "adiabatic electron affinity": 0.87}}, {"species": "F", "name": "fluorine atom", "spins": {"F": "doublet", "F⁺": "triplet", "F⁻": "singlet"}, "in_ωB97M-V_eV": {"adiabatic ionisation energy": 17.43, "adiabatic electron affinity": 3.34}}], "thresholds": [{"bond dissociation energy at 0 K": "FeF(CO)2 → Fe(CO)2 + F", "eV": {"ωB97M-V": 5.1, "PBE0-D3(BJ)": 5.01, "r²SCAN-D4": 5.26, "B2GP-PLYP-D3(BJ)": 4.18, "CCSD(T)": 4.9}, "agreement": "They agree on its sign, and span 1.08 eV (21% of ωB97M-V's).", "of_which_eV": {"zero-point": -0.03, "spin–orbit": 0.0}}, {"dissociative ionisation": "e⁻ + FeF(CO)2 → Fe(CO)2⁺ + F + 2 e⁻", "eV": {"ωB97M-V": 11.38, "PBE0-D3(BJ)": 11.42, "r²SCAN-D4": 11.9, "B2GP-PLYP-D3(BJ)": 11.01, "CCSD(T)": 11.54}, "agreement": "They agree on its sign, and span 0.89 eV (8% of ωB97M-V's).", "of_which_eV": {"zero-point": -0.02, "spin–orbit": 0.0}, "dissociation_energy_of_FeF(CO)2⁺_into_these_in_ωB97M-V_eV": 3.91}, {"dissociative ionisation": "e⁻ + FeF(CO)2 → Fe(CO)2 + F⁺ + 2 e⁻", "eV": {"ωB97M-V": 22.53, "PBE0-D3(BJ)": 22.44, "r²SCAN-D4": 22.78, "B2GP-PLYP-D3(BJ)": 21.55, "CCSD(T)": 22.22}, "agreement": "They agree on its sign, and span 1.23 eV (5% of ωB97M-V's).", "of_which_eV": {"zero-point": -0.03, "spin–orbit": 0.0}, "dissociation_energy_of_FeF(CO)2⁺_into_these_in_ωB97M-V_eV": 15.06}, {"dissociative attachment": "e⁻ + FeF(CO)2 → Fe(CO)2⁻ + F", "eV": {"ωB97M-V": 4.23, "PBE0-D3(BJ)": 3.98, "r²SCAN-D4": 4.03, "B2GP-PLYP-D3(BJ)": 4.03, "CCSD(T)": 4.06}, "agreement": "They agree on its sign, and span 0.25 eV (6% of ωB97M-V's).", "of_which_eV": {"zero-point": -0.04, "spin–orbit": 0.0}, "dissociation_energy_of_FeF(CO)2⁻_into_these_in_ωB97M-V_eV": 5.87}, {"dissociative attachment": "e⁻ + FeF(CO)2 → Fe(CO)2 + F⁻", "eV": {"ωB97M-V": 1.76, "PBE0-D3(BJ)": 1.79, "r²SCAN-D4": 1.97, "B2GP-PLYP-D3(BJ)": 0.83, "CCSD(T)": 1.55}, "agreement": "They agree on its sign, and span 1.14 eV (65% of ωB97M-V's).", "of_which_eV": {"zero-point": -0.03, "spin–orbit": 0.0}, "dissociation_energy_of_FeF(CO)2⁻_into_these_in_ωB97M-V_eV": 3.41}, {"ion pair": "e⁻ + FeF(CO)2 → Fe(CO)2⁺ + F⁻ + e⁻", "eV": {"ωB97M-V": 8.04, "PBE0-D3(BJ)": 8.2, "r²SCAN-D4": 8.61, "B2GP-PLYP-D3(BJ)": 7.66, "CCSD(T)": 8.2}, "agreement": "They agree on its sign, and span 0.95 eV (12% of ωB97M-V's).", "of_which_eV": {"zero-point": -0.02, "spin–orbit": 0.0}}]}, {"parts": [{"species": "FeF(CO)", "name": "carbonylfluoroiron", "spins": {"FeF(CO)": "quartet", "FeF(CO)⁺": "quintet", "FeF(CO)⁻": "triplet"}, "in_ωB97M-V_eV": {"adiabatic ionisation energy": 7.81, "adiabatic electron affinity": 1.26}}, {"species": "CO", "name": "carbon monoxide", "spins": {"CO": "singlet", "CO⁺": "doublet"}, "in_ωB97M-V_eV": {"adiabatic ionisation energy": 14.21}, "notes": ["No form of CO⁻ was found that holds its electron and lies less than 1 eV above CO, in ωB97X-D3(BJ) and without zero-point energy."]}], "thresholds": [{"bond dissociation energy at 0 K": "FeF(CO)2 → FeF(CO) + CO", "eV": {"ωB97M-V": 0.74, "PBE0-D3(BJ)": 0.87, "r²SCAN-D4": 1.04, "B2GP-PLYP-D3(BJ)": 0.34, "CCSD(T)": 0.71}, "agreement": "They agree on its sign, and span 0.70 eV (95% of ωB97M-V's).", "of_which_eV": {"zero-point": -0.05, "spin–orbit": 0.0}}, {"dissociative ionisation": "e⁻ + FeF(CO)2 → FeF(CO)⁺ + CO + 2 e⁻", "eV": {"ωB97M-V": 8.55, "PBE0-D3(BJ)": 8.91, "r²SCAN-D4": 9.54, "B2GP-PLYP-D3(BJ)": 8.46, "CCSD(T)": 8.6}, "agreement": "They agree on its sign, and span 1.08 eV (13% of ωB97M-V's).", "of_which_eV": {"zero-point": -0.05, "spin–orbit": 0.0}, "dissociation_energy_of_FeF(CO)2⁺_into_these_in_ωB97M-V_eV": 1.09}, {"dissociative ionisation": "e⁻ + FeF(CO)2 → FeF(CO) + CO⁺ + 2 e⁻", "eV": {"ωB97M-V": 14.95, "PBE0-D3(BJ)": 14.85, "r²SCAN-D4": 14.88, "B2GP-PLYP-D3(BJ)": 14.36, "CCSD(T)": 14.71}, "agreement": "They agree on its sign, and span 0.59 eV (4% of ωB97M-V's).", "of_which_eV": {"zero-point": -0.04, "spin–orbit": 0.0}, "dissociation_energy_of_FeF(CO)2⁺_into_these_in_ωB97M-V_eV": 7.49}, {"dissociative attachment": "e⁻ + FeF(CO)2 → FeF(CO)⁻ + CO", "eV": {"ωB97M-V": -0.52, "PBE0-D3(BJ)": -0.34, "r²SCAN-D4": -0.25, "B2GP-PLYP-D3(BJ)": -0.46, "CCSD(T)": -0.81}, "agreement": "They agree on its sign, and span 0.56 eV (108% of ωB97M-V's).", "of_which_eV": {"zero-point": -0.04, "spin–orbit": 0.0}, "dissociation_energy_of_FeF(CO)2⁻_into_these_in_ωB97M-V_eV": 1.12}, {"ion pair": "e⁻ + FeF(CO)2 → FeF(CO)⁻ + CO⁺ + e⁻", "eV": {"ωB97M-V": 13.69, "PBE0-D3(BJ)": 13.64, "r²SCAN-D4": 13.59, "B2GP-PLYP-D3(BJ)": 13.56, "CCSD(T)": 13.19}, "agreement": "They agree on its sign, and span 0.50 eV (4% of ωB97M-V's).", "of_which_eV": {"zero-point": -0.04, "spin–orbit": 0.0}}]}], "notes": ["In ωB97M-V the lowest dissociative ionisation here is e⁻ + FeF(CO)2 → FeF(CO)⁺ + CO + 2 e⁻, at 8.55 eV. It's the lowest in the other methods too.", "In ωB97M-V the lowest dissociative attachment here is e⁻ + FeF(CO)2 → FeF(CO)⁻ + CO, at -0.52 eV. It's the lowest in the other methods too."]}, "structures": [{"species": "FeF(CO)2", "spin": "quartet", "⟨S²⟩_in_ωB97M-V": 3.86, "spins_relaxed": ["doublet", "quartet"], "electronic_energies_of_other_low_spins_over_this_one_eV": {"doublet": {"ωB97M-V": 0.28, "PBE0-D3(BJ)": 0.27, "r²SCAN-D4": -0.15, "B2GP-PLYP-D3(BJ)": -0.37}}, "starts_relaxed": {"by the learned potential": 34, "by DFT": 11}, "in_ωB97X-D3(BJ)": {"parts": [{"part": "Fe", "count": 1, "Hirshfeld_charge_e": 0.28, "Hirshfeld_spin": 2.96}, {"part": "F", "count": 1, "distances_Å": {"Fe–F": 1.804}, "Hirshfeld_charge_e": -0.36, "Hirshfeld_spin": 0.12}, {"part": "CO", "count": 2, "distances_Å": {"Fe–C": 1.935}, "Hirshfeld_charge_e": 0.04, "Hirshfeld_spin": -0.04}], "angles_degrees": {"C–Fe–C": [108], "C–Fe–F": [125, 126]}, "zero_point_energy_eV": 0.442, "harmonic_wavenumbers_cm⁻¹": "40 64 81 268 279 304 342 359 442 626 2113 2208", "atoms_Å": "Fe 0.000 0.000 0.000; F 0.452 -1.747 0.012; C -1.782 0.701 0.275; O -2.848 1.043 0.446; C 1.208 1.486 -0.266; O 1.970 2.309 -0.427"}}, {"species": "FeF(CO)2⁺", "spin": "quintet", "⟨S²⟩_in_ωB97M-V": 6.01, "spins_relaxed": ["singlet", "triplet", "quintet"], "starts_relaxed": {"by the learned potential": 26, "by DFT": 9}, "in_ωB97X-D3(BJ)": {"parts": [{"part": "Fe", "count": 1, "Hirshfeld_charge_e": 0.65, "Hirshfeld_spin": 3.62}, {"part": "F", "count": 1, "distances_Å": {"Fe–F": 1.726}, "Hirshfeld_charge_e": -0.24, "Hirshfeld_spin": 0.26}, {"part": "CO", "count": 2, "distances_Å": {"Fe–C": 2.142}, "Hirshfeld_charge_e": 0.29, "Hirshfeld_spin": 0.06}], "angles_degrees": {"C–Fe–C": [129], "C–Fe–F": [115, 116]}, "zero_point_energy_eV": 0.453, "harmonic_wavenumbers_cm⁻¹": "39 66 85 242 256 270 285 295 308 750 2351 2359", "atoms_Å": "Fe 0.000 0.000 0.000; F 0.425 -1.672 -0.069; C -2.067 0.399 0.394; O -3.154 0.512 0.604; C 1.605 1.387 -0.309; O 2.494 2.035 -0.478"}}, {"species": "FeF(CO)2⁻", "spin": "triplet", "⟨S²⟩_in_ωB97M-V": 2.55, "spins_relaxed": ["singlet", "triplet", "quintet"], "electronic_energies_of_other_low_spins_over_this_one_eV": {"singlet": {"ωB97M-V": 0.54, "PBE0-D3(BJ)": 0.54, "r²SCAN-D4": 0.29, "B2GP-PLYP-D3(BJ)": 0.66, "note": "This is a mixture of spins (⟨S²⟩ is 0.67 in ωB97M-V), so the pure singlet's gap may differ much."}}, "starts_relaxed": {"by the learned potential": 54, "by DFT": 16}, "in_ωB97X-D3(BJ)": {"parts": [{"part": "Fe", "count": 1, "Hirshfeld_charge_e": 0.04, "Hirshfeld_spin": 2.5}, {"part": "F", "count": 1, "distances_Å": {"Fe–F": 1.869}, "Hirshfeld_charge_e": -0.43, "Hirshfeld_spin": 0.08}, {"part": "CO", "count": 2, "distances_Å": {"Fe–C": 1.808}, "Hirshfeld_charge_e": -0.3, "Hirshfeld_spin": -0.29}], "angles_degrees": {"C–Fe–C": [92], "C–Fe–F": [134]}, "zero_point_energy_eV": 0.449, "harmonic_wavenumbers_cm⁻¹": "69 94 103 290 374 414 416 493 552 574 1873 1987", "atoms_Å": "Fe 0.000 0.000 0.000; F 0.391 -1.827 -0.049; C -1.516 0.950 0.261; O -2.436 1.653 0.418; C 0.994 1.498 -0.190; O 1.544 2.523 -0.297"}}], "notes_on_the_results": {"doubts": ["ωB97M-V is 0.50 eV from CCSD(T) for e⁻ + FeF(CO)2 → FeF(CO)⁻ + CO⁺ + e⁻ (and over 0.35 eV for the adiabatic electron affinity), so the main value is unsure.", "The double hybrid lies 0.93 eV outside the other functionals' range for e⁻ + FeF(CO)2 → Fe(CO)2 + F⁻ (and over 0.6 eV for 2 more thresholds). Either side may be wrong, as where one determinant describes a species badly.", "The methods disagree on the spin of FeF(CO)2: the doublet is lower in r²SCAN-D4 and B2GP-PLYP-D3(BJ), by up to 0.37 eV. The relaxed FeF(CO)2 is taken as the quartet in every method.", "In the reference determinant of CCSD(T), FeF(CO)2 is a mixture of spins (⟨S²⟩ is 4.07, against 3.75 for a pure quartet), which makes CCSD(T) and B2GP-PLYP-D3(BJ) less sure.", "In ωB97M-V, FeF(CO)2⁻ is a mixture of spins (⟨S²⟩ is 2.55, against 2.00 for a pure triplet), and no energy is corrected for that.", "In the reference determinant of CCSD(T), Fe(CO)2 is a mixture of spins (⟨S²⟩ is 2.26, against 2.00 for a pure triplet), which makes CCSD(T) and B2GP-PLYP-D3(BJ) less sure.", "The methods disagree on the spin of Fe(CO)2⁻: the quartet is lower in r²SCAN-D4, by up to 0.31 eV. The relaxed Fe(CO)2⁻ is taken as the doublet in every method.", "In ωB97M-V, Fe(CO)2⁻ is a mixture of spins (⟨S²⟩ is 2.08, against 0.75 for a pure doublet), and no energy is corrected for that.", "In the reference determinant of B2GP-PLYP-D3(BJ), FeF(CO) is a mixture of spins (⟨S²⟩ is 4.07, against 3.75 for a pure quartet), which makes B2GP-PLYP-D3(BJ) less sure.", "In ωB97M-V, FeF(CO)⁻ is a mixture of spins (⟨S²⟩ is 2.54, against 2.00 for a pure triplet), and no energy is corrected for that.", "In ωB97M-V, FeF(CO)2⁻ at the neutral's structure is a mixture of spins (⟨S²⟩ is 2.81, against 2.00 for a pure triplet), and no energy is corrected for that.", "In the reference determinant of B2GP-PLYP-D3(BJ), FeF(CO)2 at the anion's structure is a mixture of spins (⟨S²⟩ is 4.18, against 3.75 for a pure quartet), which makes B2GP-PLYP-D3(BJ) less sure."]}, "run_times": ["search over shapes, conformers and spins, with the learned potential OrbMol-v2, 2 runs (4 to 6 atoms): 22 to 28 s each on 4 vCPUs (AMD EPYC).", "ωB97X-D3(BJ) relaxations of a neutral species, with its vibrations, and its single points in four functionals and with spin–orbit coupling, and its ions at that structure, its Hartree–Fock orbitals and its dipole in small fields, in PySCF, 5 runs (1 to 6 atoms): 14 to 1,704 s each on 4 vCPUs (AMD EPYC).", "CCSD(T) in a quadruple-zeta basis, in PySCF, 18 runs (4 to 6 atoms): 213 to 1,657 s each on 16 vCPUs (AMD EPYC, Intel Xeon).", "search over the ions' shapes, conformers and spins, with the learned potential OrbMol-v2, 3 runs (4 to 6 atoms): 21 to 37 s each on 4 vCPUs (AMD EPYC).", "ωB97X-D3(BJ) relaxations of a cation, with its vibrations, and its single points in four functionals and with spin–orbit coupling, in PySCF, 5 runs (1 to 6 atoms): 10 to 1,126 s each on 4 vCPUs (AMD EPYC).", "ωB97X-D3(BJ) relaxations of an anion, with its vibrations, and its single points in four functionals and with spin–orbit coupling, in PySCF, 4 runs (1 to 6 atoms): 13 to 2,799 s each on 4 vCPUs (AMD EPYC).", "CCSD(T) in a quadruple-zeta basis, in PySCF, 5 runs (1 to 2 atoms): 7 to 11 s each on 4 vCPUs (AMD EPYC).", "ωB97X-D3(BJ) relaxations of an anion, in PySCF (2 atoms): 14 s on 4 vCPUs (AMD EPYC)."]}